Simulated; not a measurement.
{"material": "AuSn₂ with Pd on 1 of 8 Au sites and Ga on 3 of 16 Sn sites", "family": "alloyed compounds of solder joints and wire bonds", "design": {"compound": "AuSn2", "pad_additive": "Pd", "pad_percent": 10, "solder_additive": "Ga", "solder_percent": 20}, "formula": "Au7PdSn13Ga3", "started_from": "a measured structure of the plain compound (Zeitschrift für Naturforschung B 61, 108, 2006; Crystallography Open Database 7209398)", "space_group_of_that_start": "Pbca", "method": "r²SCAN, at 0 K, with the cell and atoms relaxed and without spin–orbit coupling", "check_against_measurements": {"summary": "For plain compounds the change of volume passed its check against diffraction, where differences between two missed by 1.6 percentage points (root mean square, 106 crystals), or 2.1 for those of Fe and Co (19). So did an additive's effect on it in alloys without Fe or Co, missing by 0.8 in 10 series. The heat was compared with calorimetry on 52 crystals, and on 11 additions, whose effects it missed by 3.7 kJ for each mole of atoms, against a bar of 2.5, and the energy above rivals is unchecked.", "properties": {"change of volume": {"bar": "missed, with an error in an additive's effect of 1.01 percentage points in alloys with Fe or Co, the only ones that missed, against a bar of 1 and 1.7 for predicting no change", "least_change_taken_as_resolved": "2.2 percentage points"}, "heat of reaction": {"bar": "missed, with an error in a change of 11 kJ for each mole of atoms, against a bar of 8 and 27 for predicting no change", "least_change_taken_as_resolved": "11.1 kJ/mol of atoms"}}}, "warnings": "The compound is in the lowest of the ordered structures that were tried, which isn't always the one that is known, and it may form only when hot or under pressure. Most measured compounds of Cu, Ni, Fe and Co give out more heat than is calculated, so a positive heat needn't mean that one doesn't form. The rivals are the elements and a list of binary compounds, calculated in the same way, with no solid solutions or ternary compounds. Phonons aren't tested.", "volume_change_on_forming_from_the_solid_elements_percent": 1.68, "heat_of_formation_kJ_per_mole_of_atoms": -17.54, "energy_above_its_rivals_kJ_per_mole_of_atoms": 2.96, "rivals_lowest_mixture_by_shares_of_the_atoms": {"AuGa2": 0.188, "AuSn2": 0.687, "PdSn2": 0.125}, "largest_move_of_an_atom_on_relaxing_angstrom": 0.22, "largest_strain_of_the_cells_shape_percent": 3.2, "passes_the_test_of_stability": true, "test_of_stability": "On relaxing, no atom moves by over 0.6 Å and the cell's shape strains by at most 12%. The crystal also lies at most 5 kJ for each mole of atoms above its rivals, or, if the compound without additives already lies above its own rivals, at most 5 kJ more than that.", "volume_cubic_angstrom_per_atom": 23.453, "density_g_per_cm3": 9.551, "structure_before_relaxing": {"cell_angstrom": [[6.8735, 0.0, 0.0], [0.0, 6.9861, 0.0], [0.0, 0.0, 11.7312]], "symbols": ["Au", "Au", "Au", "Au", "Au", "Au", "Au", "Pd", "Sn", "Sn", "Sn", "Ga", "Sn", "Sn", "Sn", "Sn", "Ga", "Sn", "Sn", "Ga", "Sn", "Sn", "Sn", "Sn"], "fractional_positions": [[0.0118, 0.1081, 0.1165], [0.9882, 0.8919, 0.8835], [0.4882, 0.8919, 0.6165], [0.5118, 0.1081, 0.3835], [0.5118, 0.3919, 0.8835], [0.4882, 0.6081, 0.1165], [0.9882, 0.6081, 0.3835], [0.0118, 0.3919, 0.6165], [0.1291, 0.0278, 0.6723], [0.8709, 0.9722, 0.3277], [0.3709, 0.9722, 0.1723], [0.6291, 0.0278, 0.8277], [0.6291, 0.4722, 0.3277], [0.3709, 0.5278, 0.6723], [0.8709, 0.5278, 0.8277], [0.1291, 0.4722, 0.1723], [0.1474, 0.2488, 0.4106], [0.8526, 0.7512, 0.5894], [0.3526, 0.7512, 0.9106], [0.6474, 0.2488, 0.0894], [0.6474, 0.2512, 0.5894], [0.3526, 0.7488, 0.4106], [0.8526, 0.7488, 0.0894], [0.1474, 0.2512, 0.9106]]}, "structure_after_relaxing": {"cell_angstrom": [[6.6642, 0.0522, -0.0082], [0.0545, 7.0417, -0.0194], [-0.0138, -0.0327, 11.9952]], "symbols": ["Au", "Au", "Au", "Au", "Au", "Au", "Au", "Pd", "Sn", "Sn", "Sn", "Ga", "Sn", "Sn", "Sn", "Sn", "Ga", "Sn", "Sn", "Ga", "Sn", "Sn", "Sn", "Sn"], "fractional_positions": [[0.00201, 0.10622, 0.12229], [0.9754, 0.89335, 0.8743], [0.48259, 0.89889, 0.6315], [0.49899, 0.11224, 0.37978], [0.52374, 0.37839, 0.88676], [0.49131, 0.59362, 0.11058], [0.99131, 0.59587, 0.3871], [0.00448, 0.40069, 0.60708], [0.10866, 0.05258, 0.6727], [0.89529, 0.97548, 0.33229], [0.39566, 0.97146, 0.16921], [0.61973, 0.0371, 0.82626], [0.61801, 0.4698, 0.32051], [0.36324, 0.5268, 0.67667], [0.88788, 0.5189, 0.81722], [0.12095, 0.46827, 0.17961], [0.14031, 0.25366, 0.42706], [0.85619, 0.75272, 0.58777], [0.37133, 0.75458, 0.90473], [0.64366, 0.24582, 0.07895], [0.64228, 0.24796, 0.58334], [0.35936, 0.75579, 0.42442], [0.85921, 0.75027, 0.07653], [0.14845, 0.23957, 0.92333]]}, "additives_sites": "One ordered arrangement, the lowest that the learned potential PET-MAD found on relaxing candidates. It also gave the starting volume.", "run_times": ["search of arrangements with the learned potential PET-MAD (24 atoms): 73 s on 16 vCPUs (AMD EPYC).", "r²SCAN relaxation of the cell (24 atoms): 717 s on 16 vCPUs (AMD EPYC).", "r²SCAN relaxation of the cell (24 atoms): 1,184 s on 60 vCPUs (Intel Xeon).", "r²SCAN bands in the DFT code (24 atoms): 295 s on 60 vCPUs (Intel Xeon)."]}